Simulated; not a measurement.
{"formula": "PdSi", "space_group": "Pnma", "property": "Seebeck coefficient against doping and temperature", "of": {"carriers": "holes"}, "method": {"name": "Boltzmann equation at a constant relaxation time, on r²SCAN's bands with spin–orbit coupling", "program": "The DFT code and BoltzTraP2 26.3.1", "known_error": "In our tests on six undoped semimetals at 300 K, it had the wrong sign in four, and missed the measured coefficients by 9 to 177 μV/K. In later tests with the DFT code on ScAs and WSi₂, whose bands overlap by over 1 eV, it had the right signs, and missed their small coefficients by up to 7 μV/K. Our only test on a doped crystal whose bands overlap by over 0.1 eV in r²SCAN was Cu₃SbSe₄, which is really a semiconductor, and there it missed measured coefficients by up to 340 μV/K."}, "notes": ["Each mass is that of one parabolic band with as many holes and the same conductivity or Seebeck coefficient. Those are of the holes alone, and count the undoped crystal's own among them.", "The values without an axis are for grains of all orientations side by side.", "While one sign of carrier conducts, the coefficient depends on how the relaxation time changes with energy, and not on its length. The second set of values has scattering in proportion to the density of states, which in doped crystals missed measurements by more, nearly always falling short, and sometimes had the wrong sign. Among undoped semimetals it had the measured sign in CoSi, NbP, NbAs, TaAs and ScAs, but on r²SCAN's bands not in Fe₂VAl.", "Doping only moves the Fermi level in the static crystal's bands, which is crude at 10²¹ per cm³. Phonon drag and polarons are left out, and whether the crystal can be so doped or so heated isn't calculated."], "caution": "Some of these results are doubtful; see the notes after them.", "values": {"seebeck_coefficient_microvolt_per_K": null}, "structure": {"cell": {"a": 5.582, "b": 3.451, "c": 6.132}, "sites": [["Pd", "4c", 0.0029, 0.25, 0.1912], ["Si", "4c", 0.1761, 0.25, 0.5723]], "relaxed_in": "r²SCAN", "starting_structure": "a measured one from the Crystallography Open Database"}, "ground_state": {"method": "r²SCAN", "program": "dft", "energy_above_hull_meV_per_atom": 2, "magnetic_order": "none"}, "notes_on_the_results": {"notes": ["The interpolation misses further points by about 18 meV, which is more than our check allows. So the figures are only a guide, and aren't counted as this crystal's values.", "The undoped crystal's own electrons and holes change the coefficient by 10 μV/K or more up to 10²¹ per cm³ at 300 K, up to 10²¹ at 600 K and up to 10²¹ at 900 K, and the second set's often at heavier doping and lower temperature too. Those values, of which some even have their sign reversed, hang on the overlap, and on giving electrons and holes the same relaxation time.", "The bands have an overlap of 2.22 eV, against an overlap of 2.08 eV without spin–orbit coupling. A narrow gap or an overlap can change much with the method, and these results with it.", "Within 0.3 eV of their top, the valence bands have maxima at a point near k = (0.42, 0, 0.17) (4 valleys) and at a point near k = (0.44, 0, 0.05) (4 valleys, 0.06 eV lower). Here k is in the reciprocal axes of the conventional cell. Valleys with a barrier of under 15 meV between them count as one.", "BoltzTraP2 interpolated the bands from 829 k-points that symmetry leaves distinct, and misses further points in and around the overlap by about 18 meV.", "If the real crystal has a gap, even HSE06 may leave it too narrow or closed, since the structure was relaxed without one, which can move the bonds that set it.", "The undoped values hang on the overlap, and the coefficient above all on the assumption that electrons and holes have the same relaxation time. At 300, 600 and 900 K the two sets disagree even in its sign, so the bands alone don't settle it.", "No doping that was calculated gives the coefficient the carriers' own sign, so they have no power factor."]}, "run_times": {"this_property": ["r²SCAN+SOC single point with band energies, 4 runs (8 atoms, 450 k-points): from 14 s (bands at 69 k-points) to 28 s (bands at 258 k-points) on 16 vCPUs (AMD EPYC), summing to 89 s.", "BoltzTraP2, band interpolation and Boltzmann transport (8 atoms, 9 bands, 829 irreducible k-points): 33 s on 4 vCPUs (Intel Xeon).", "BoltzTraP2, band interpolation and search for valleys (8 atoms, 9 bands, 829 irreducible k-points): 28 s on 4 vCPUs (Intel Xeon).", "Together these used 28 vCPU-minutes."]}}